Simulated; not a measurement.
{"material": "amorphous SiO₂/largely crystalline HfO₂ with an oxide layer of 50% Sn and 50% Te", "family": "dipole layers between amorphous silica and largely crystalline hafnia", "design": {"dopant": "Sn", "codopant": "Te", "share": 50}, "added_cations_1e14_per_cm2": {"Sn": 3.63, "Te": 3.63}, "method": "Learned potentials made this structure. NEP89 quenched the two films, and PET-MAD relaxed them, and then, with every mass set to 25 u, melted the middle of the stack at 5000 K, held it at 3200 K for 4.5 ps, cooled it to 1400 K in 9 ps and then to 100 K, and relaxed it. r²SCAN at 500 eV (PAW, Γ point, dipole correction) then relaxed it for up to 12 steps, towards 0.12 eV/Å. Atoms tagged 0 stayed where the potentials put them, and those tagged 2 moved as one body. The undoped stacks' and crystalline oxides' values were calculated beforehand in the DFT code, with the same PAW files. A threshold shift is the vacuum step of a blank, which is the same stack with a layer of HfO₂, less this stack's.", "check_against_measurements": "This method missed its check: for six elements, differences between mean shifts were 0.32 V off, where 0.25 was allowed and predicting no change gives 0.44. That supports a large change's direction, and not its size. The other quantities are unchecked. No measured shift was compared for Sn. No measured shift was compared for Te.", "limits": "There is no silicon channel, gate metal or fixed charge, and the layer was put at the interface by hand. The potentials have no explicit long-range electrostatics. PET-MAD's energies favour large dipoles more than r²SCAN's do, so it probably exaggerates differences between layers. The slab's free faces can set its gap. The melt's height is fixed by an assumed volume for each oxide, which the added thickness mostly repeats.", "note": "This is one small glass. Its step scatters from glass to glass by 0.6 to 1.2 V, depending on the layer, so only the mean of many is a prediction. A state's shares are as the DFT code divides it among the atoms, and another division would give other shares.", "zero_of_the_shifts": "The blank only adds HfO₂ to HfO₂, which should shift nothing, yet its vacuum step lies 0.26 ± 0.05 V from that of the stack with no layer, for an unknown cause. So the zero of these shifts is unsure by about that much, and those from the blank were mostly more negative than the measured ones.", "threshold_shift_of_all_cells_V": {"mean": -0.39, "standard_error": 0.078, "cells": 126, "mean_from_the_stack_with_no_layer": -0.134}, "r2SCAN": {"vacuum_step_hafnia_less_silica_eV": -0.474, "slab_gap_eV": 3.068, "highest_filled_state_shares": {"O": 0.85, "Si": 0.0, "Hf": 0.04, "Sn": 0.0, "Te": 0.11}, "lowest_empty_state_shares": {"O": 0.46, "Si": 0.04, "Hf": 0.01, "Sn": 0.02, "Te": 0.48}, "threshold_shift_V": -1.303, "largest_force_left_eV_per_angstrom": 0.08, "dopants": {"Sn": {"effective_coordination_number": 5.28, "oxygen_bond_angstrom": 2.036, "share_of_its_oxygens_on_Si": 0.57, "share_of_its_oxygens_on_Hf": 0.43}, "Te": {"effective_coordination_number": 3.46, "oxygen_bond_angstrom": 1.945, "share_of_its_oxygens_on_Si": 0.47, "share_of_its_oxygens_on_Hf": 0.33}}, "Si_O_Si_bridges": 37, "oxygens_on_one_Si": 22, "O_O_bonds": 0}, "structure_from_the_learned_potentials": {"cell_angstrom": [10.5, 10.5, 30.0], "elements": "O O Si O Si Si Si O O O O Si O O O O O O O Si O Si O Si O Si Si O O Si O Si O O O O O Si O O Si O Si Si O O Si O O O O Si Si O O O Si O Si O O O O O O O O Si O Si Si O O O O O Hf O O Hf Hf Hf O O Hf O O O O O Hf O O Hf Hf Hf Hf O O O O O Hf O Hf O O O Hf O O O O O O O Hf Hf Hf Hf Hf O Hf Hf O O O O O O Hf O O Hf O O O Hf O O Hf O O O Sn O Sn O O O O Sn O Sn Te Te O O O O O O O Te O O O Te", "tags": "101011100100100101101010100100100100001110111010000001001110011101100010112121111111211222211212121111211221211222221111112121111111211112211111111111111111111111111111", "positions_angstrom": [[5.094, 4.7, 15.502], [4.858, 1.587, 7.779], [4.871, 6.672, 9.721], [4.294, 5.002, 6.857], [0.602, 3.263, 10.844], [3.549, 1.173, 13.515], [6.001, 2.373, 17.444], [9.667, 4.363, 6.262], [8.791, 8.791, 8.405], [2.614, 0.264, 12.473], [9.619, 6.216, 7.925], [8.195, 3.984, 6.882], [4.406, 8.349, 13.18], [8.882, 0.385, 5.31], [7.023, 5.058, 6.526], [9.843, 4.235, 10.617], [2.601, 3.229, 6.046], [3.23, 2.718, 13.378], [7.821, 2.451, 10.56], [2.325, 1.642, 6.146], [4.565, 1.646, 17.184], [7.65, 1.052, 6.156], [3.41, 6.878, 15.53], [9.894, 7.629, 8.661], [3.542, 1.306, 10.152], [5.708, 5.776, 7.114], [1.197, 8.036, 6.386], [8.917, 5.733, 13.082], [0.794, 8.129, 7.983], [0.125, 5.529, 6.831], [5.502, 7.856, 10.722], [8.999, 10.402, 8.411], [2.305, 1.253, 7.75], [2.081, 8.267, 11.629], [0.942, 1.291, 5.404], [7.701, 0.554, 7.708], [5.988, 5.991, 8.702], [3.509, 1.893, 8.656], [6.358, 6.502, 12.813], [6.946, 4.173, 13.703], [0.543, 7.63, 11.591], [0.524, 9.231, 5.533], [5.793, 7.913, 12.33], [6.654, 4.327, 15.306], [3.534, 0.295, 14.895], [8.339, 3.732, 8.479], [3.672, 5.288, 15.151], [3.242, 3.494, 8.666], [4.696, 9.592, 7.222], [5.389, 7.23, 6.452], [7.774, 2.646, 6.103], [4.857, 0.524, 6.521], [4.173, 8.086, 7.13], [7.46, 4.964, 11.025], [3.883, 7.493, 8.624], [3.593, 0.827, 5.537], [8.329, 3.91, 10.118], [5.812, 3.669, 18.37], [7.46, 5.308, 12.635], [1.544, 5.079, 7.491], [6.196, 0.616, 5.623], [0.685, 2.318, 9.474], [9.958, 8.381, 12.496], [10.352, 7.31, 10.184], [0.556, 6.672, 5.765], [9.307, 0.345, 9.927], [1.894, 4.061, 11.254], [10.387, 0.167, 5.89], [2.803, 8.039, 6.269], [2.924, 4.26, 7.261], [0.221, 1.012, 10.343], [10.269, 0.291, 7.501], [4.932, 2.758, 21.429], [8.336, 0.952, 21.886], [5.982, 4.524, 22.866], [7.521, 2.902, 20.357], [1.707, 6.271, 23.843], [4.972, 6.25, 21.321], [5.126, 0.838, 13.142], [1.605, 6.344, 20.071], [5.277, 5.283, 19.346], [3.004, 0.683, 17.922], [5.313, 8.946, 16.4], [8.352, 8.044, 21.758], [9.392, 1.022, 23.621], [1.214, 8.311, 14.694], [2.898, 1.268, 19.803], [5.98, 1.024, 22.873], [8.178, 2.772, 23.967], [3.036, 8.022, 23.804], [6.87, 6.276, 22.248], [2.302, 9.342, 17.146], [7.213, 10.451, 15.249], [1.707, 9.768, 23.846], [3.896, 8.111, 21.907], [6.87, 2.773, 22.248], [1.537, 2.897, 20.074], [8.176, 6.266, 23.963], [5.056, 6.625, 18.018], [0.172, 7.593, 20.282], [9.156, 2.833, 18.453], [10.439, 1.888, 20.408], [9.394, 4.522, 23.608], [10.345, 3.408, 15.943], [8.684, 6.835, 16.872], [3.032, 1.02, 23.794], [10.455, 2.764, 22.904], [3.168, 7.716, 19.86], [6.87, 9.774, 22.251], [8.47, 4.642, 21.883], [2.484, 6.288, 21.978], [8.176, 9.768, 23.974], [10.454, 6.27, 22.907], [10.454, 9.768, 22.916], [5.98, 8.024, 22.875], [0.667, 4.517, 24.68], [3.99, 4.476, 22.042], [3.919, 0.969, 21.924], [6.283, 9.684, 18.104], [8.86, 4.455, 19.84], [2.657, 7.432, 13.643], [4.138, 5.63, 10.686], [9.392, 8.022, 23.616], [9.067, 8.512, 19.607], [3.034, 4.524, 23.792], [3.547, 5.502, 13.479], [4.371, 9.705, 18.602], [2.569, 9.763, 22.023], [10.402, 6.077, 15.807], [9.966, 0.296, 15.08], [3.492, 7.809, 17.815], [4.951, 9.785, 21.38], [0.667, 1.022, 24.69], [8.639, 1.223, 19.866], [0.213, 1.874, 11.738], [6.646, 9.138, 12.95], [1.966, 6.315, 18.008], [1.706, 2.769, 23.841], [0.666, 8.017, 24.688], [7.298, 9.866, 20.09], [0.458, 9.364, 16.301], [3.364, 4.649, 20.055], [1.611, 3.292, 18.137], [2.482, 2.821, 21.968], [10.024, 7.004, 14.05], [1.225, 10.23, 10.202], [1.028, 4.792, 16.94], [7.522, 5.506, 15.955], [5.415, 3.123, 11.558], [6.923, 1.129, 18.088], [7.752, 1.426, 13.013], [5.37, 9.835, 14.633], [9.391, 5.611, 18.273], [3.708, 4.11, 11.962], [6.474, 1.518, 11.576], [8.526, 10.217, 13.884], [1.037, 6.44, 12.692], [7.587, 8.108, 18.135], [8.974, 8.245, 15.223], [6.786, 2.881, 16.081], [9.666, 10.247, 19.052], [7.156, 5.734, 20.097], [2.488, 4.4, 15.688], [9.72, 1.903, 16.802], [0.894, 0.863, 17.131], [0.41, 4.65, 20.313], [10.102, 8.218, 17.621], [2.994, 9.966, 10.816]]}, "structure_after_r2SCAN": {"cell_angstrom": [10.5, 10.5, 30.0], "elements": "O O Si O Si Si Si O O O O Si O O O O O O O Si O Si O Si O Si Si O O Si O Si O O O O O Si O O Si O Si Si O O Si O O O O Si Si O O O Si O Si O O O O O O O O Si O Si Si O O O O O Hf O O Hf Hf Hf O O Hf O O O O O Hf O O Hf Hf Hf Hf O O O O O Hf O Hf O O O Hf O O O O O O O Hf Hf Hf Hf Hf O Hf Hf O O O O O O Hf O O Hf O O O Hf O O Hf O O O Sn O Sn O O O O Sn O Sn Te Te O O O O O O O Te O O O Te", "tags": "101011100100100101101010100100100100001110111010000001001110011101100010112121111111211222211212121111211221211222221111112121111111211112211111111111111111111111111111", "positions_angstrom": [[4.915, 4.65, 15.367], [4.858, 1.587, 7.779], [4.864, 6.677, 9.705], [4.294, 5.002, 6.857], [0.538, 3.306, 10.815], [3.467, 1.192, 13.447], [5.862, 2.407, 17.312], [9.667, 4.363, 6.262], [8.791, 8.791, 8.405], [2.481, 0.302, 12.437], [9.619, 6.216, 7.925], [8.195, 3.984, 6.882], [4.25, 8.364, 13.092], [8.882, 0.385, 5.31], [7.023, 5.058, 6.526], [9.773, 4.279, 10.634], [2.601, 3.229, 6.046], [3.205, 2.749, 13.319], [7.782, 2.476, 10.547], [2.325, 1.642, 6.146], [4.422, 1.702, 17.051], [7.65, 1.052, 6.156], [3.273, 6.884, 15.464], [9.894, 7.629, 8.661], [3.51, 1.309, 10.15], [5.708, 5.776, 7.114], [1.197, 8.036, 6.386], [8.719, 5.873, 12.978], [0.794, 8.129, 7.983], [0.125, 5.529, 6.831], [5.48, 7.872, 10.685], [8.999, 10.402, 8.411], [2.305, 1.253, 7.75], [1.997, 8.295, 11.577], [0.942, 1.291, 5.404], [7.701, 0.554, 7.708], [5.988, 5.991, 8.702], [3.509, 1.893, 8.656], [6.109, 6.43, 12.763], [6.845, 4.157, 13.606], [0.463, 7.679, 11.554], [0.524, 9.231, 5.533], [5.652, 7.891, 12.308], [6.493, 4.337, 15.194], [3.481, 0.349, 14.841], [8.339, 3.732, 8.479], [3.501, 5.286, 15.076], [3.242, 3.494, 8.666], [4.696, 9.592, 7.222], [5.389, 7.23, 6.452], [7.774, 2.646, 6.103], [4.857, 0.524, 6.521], [4.173, 8.086, 7.13], [7.352, 4.99, 10.952], [3.883, 7.493, 8.624], [3.593, 0.827, 5.537], [8.274, 3.938, 10.107], [5.669, 3.714, 18.217], [7.299, 5.328, 12.561], [1.544, 5.079, 7.491], [6.196, 0.616, 5.623], [0.602, 2.369, 9.433], [9.871, 8.476, 12.404], [10.306, 7.28, 10.166], [0.556, 6.672, 5.765], [9.272, 0.369, 9.922], [1.843, 4.098, 11.186], [10.387, 0.167, 5.89], [2.803, 8.039, 6.269], [2.924, 4.26, 7.261], [0.183, 1.055, 10.316], [10.269, 0.291, 7.501], [4.761, 2.823, 21.245], [8.144, 1.01, 21.717], [5.796, 4.586, 22.696], [7.353, 2.96, 20.193], [1.522, 6.332, 23.673], [4.8, 6.303, 21.148], [5.0, 0.776, 12.975], [1.421, 6.385, 19.935], [5.107, 5.31, 19.205], [2.872, 0.71, 17.772], [5.229, 8.933, 16.262], [8.169, 8.095, 21.583], [9.207, 1.084, 23.451], [1.075, 8.36, 14.63], [2.724, 1.328, 19.63], [5.795, 1.086, 22.703], [7.993, 2.833, 23.798], [2.851, 8.084, 23.634], [6.684, 6.338, 22.078], [2.146, 9.372, 17.028], [7.096, 10.541, 15.164], [1.522, 9.83, 23.676], [3.716, 8.176, 21.747], [6.685, 2.835, 22.078], [1.354, 2.947, 19.923], [7.991, 6.328, 23.793], [4.882, 6.648, 17.886], [0.006, 7.658, 20.133], [8.961, 2.873, 18.277], [10.248, 1.944, 20.238], [9.209, 4.584, 23.438], [10.167, 3.473, 15.782], [8.48, 6.881, 16.742], [2.847, 1.082, 23.624], [10.27, 2.826, 22.735], [2.985, 7.772, 19.719], [6.685, 9.836, 22.081], [8.284, 4.701, 21.714], [2.315, 6.343, 21.82], [7.99, 9.83, 23.804], [10.269, 6.331, 22.737], [10.269, 9.83, 22.746], [5.794, 8.086, 22.705], [0.482, 4.579, 24.511], [3.807, 4.534, 21.885], [3.74, 1.031, 21.763], [6.132, 9.717, 17.988], [8.693, 4.504, 19.684], [2.519, 7.448, 13.604], [4.095, 5.654, 10.654], [9.207, 8.084, 23.447], [8.91, 8.575, 19.457], [2.849, 4.586, 23.623], [3.377, 5.521, 13.408], [4.224, 9.737, 18.44], [2.388, 9.827, 21.855], [10.202, 6.147, 15.659], [9.854, 0.323, 14.939], [3.313, 7.821, 17.691], [4.774, 9.848, 21.202], [0.482, 1.084, 24.52], [8.452, 1.271, 19.701], [0.182, 1.917, 11.707], [6.542, 9.057, 12.975], [1.771, 6.373, 17.876], [1.521, 2.831, 23.671], [0.48, 8.078, 24.518], [7.134, 9.911, 19.932], [0.309, 9.425, 16.226], [3.172, 4.7, 19.888], [1.331, 3.372, 18.003], [2.31, 2.875, 21.806], [9.858, 7.096, 13.948], [1.194, 10.282, 10.149], [0.782, 4.874, 16.822], [7.308, 5.558, 15.83], [5.339, 3.141, 11.464], [6.763, 1.167, 17.966], [7.599, 1.486, 12.955], [5.286, 9.856, 14.539], [9.274, 5.607, 18.064], [3.651, 4.133, 11.906], [6.399, 1.55, 11.49], [8.405, 10.263, 13.811], [0.895, 6.483, 12.651], [7.418, 8.114, 18.024], [8.758, 8.313, 15.091], [6.669, 2.9, 15.962], [9.463, 10.31, 18.821], [6.997, 5.786, 19.92], [2.283, 4.45, 15.612], [9.595, 1.978, 16.668], [0.78, 0.936, 16.988], [0.224, 4.703, 20.196], [9.925, 8.235, 17.48], [2.93, 9.987, 10.816]]}, "run_times": ["melt and quench of 2 cells with the learned potential PET-MAD, 64 runs (168 atoms): 2,907 to 5,144 s each on 4 vCPUs (AMD EPYC).", "r²SCAN relaxation, 128 runs (168 atoms): 144 to 926 s each on 16 vCPUs (AMD EPYC, Intel Xeon).", "HSE06 single point, 4 runs (168 atoms): 432 to 620 s each on 16 vCPUs (AMD EPYC)."]}